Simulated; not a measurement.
{"formula": "Hf3ZrC2Te2", "space_group": "P3m1", "property": "relaxed structure and formation energy", "method": {"name": "r²SCAN", "program": "dft", "known_error": "On compounds other than oxides and halides in our tests, it missed measured formation enthalpies by 0.06 eV per atom and volumes by 1.6% on average. Its competing phases and elements may have used any of our builds. Put on one zero, their energies agreed within 0.13 meV per atom in nine of ten, but about one magnetic run in fifty ended in another state."}, "notes": ["A learned potential took the relaxation's first steps, and DFT finished it. No distortion of lower symmetry was looked for, except any that an order of spins or orbitals brings, so the crystal may be unstable against one.", "The values with spin–orbit coupling rest on a further run, with no atom moved. All the others leave it out.", "The hull is built from a list of measured and predicted phases of these elements, in the same method. Most of those were relaxed by a learned potential and then loosely by DFT, which in a few left the potential's cell as it was.", "In our tests the cohesive energies of 22 transition metals missed by 0.4 eV per atom on average, and a compound carries its elements' errors in proportion.", "The states at the Fermi level are averaged over about 0.1 eV.", "A label such as Hf1 counts that element's sites, in the structure's order.", "Our list of phases has no other structure of this formula, so none was compared."], "structure": {"cell": {"a": 3.529, "c": 13.146}, "sites": [["Hf", "1a", 0, 0, 0], ["Hf", "1a", 0, 0, 0.3236], ["Hf", "1b", "1/3", "2/3", 0.4981], ["Zr", "1b", "1/3", "2/3", 0.8233], ["C", "1c", "2/3", "1/3", 0.4106], ["C", "1c", "2/3", "1/3", 0.9158], ["Te", "1a", 0, 0, 0.6588], ["Te", "1b", "1/3", "2/3", 0.1622]], "relaxed_in": "r²SCAN", "before_relaxation": {"source": "a calculated one from the Open Quantum Materials Database", "space_group": "P3m1", "cell": {"a": 3.524, "c": 13.221}, "sites": [["Hf", "1a", 0, 0, 0], ["Hf", "1a", 0, 0, 0.3244], ["Hf", "1b", "1/3", "2/3", 0.4988], ["Zr", "1b", "1/3", "2/3", 0.8231], ["C", "1c", "2/3", "1/3", 0.4115], ["C", "1c", "2/3", "1/3", 0.916], ["Te", "1a", 0, 0, 0.6593], ["Te", "1b", "1/3", "2/3", 0.1624]]}}, "values": {"formation_energy_eV_per_atom": -0.969, "energy_above_hull_meV_per_atom": 52, "cohesive_energy_eV_per_atom": 6.54, "band_gap_eV": 0.0, "states_at_fermi_level_per_eV_per_atom": 0.19, "unenhanced_sommerfeld_coefficient_mJ_per_K2_per_mol_of_atoms": 0.44, "density_g_per_cm3": 10.61, "volume_Å3_per_atom": 17.72, "magnetic_order": "none", "formation_energy_with_spin_orbit_eV_per_atom": -0.964, "band_gap_with_spin_orbit_eV": 0.0, "states_at_fermi_level_with_spin_orbit_per_eV_per_atom": 0.19, "dimensions_of_bonding": 3, "is_polar": true, "nearest_neighbours_Å": {"Hf–C": 2.32, "Zr–C": 2.37, "Hf–Te": 2.94}, "neighbours": {"Hf1": "3 C at 2.32 Å, 3 Te at 2.95 Å, 3 Zr at 3.09 Å and 6 Hf at 3.53 Å [HfC₃Te₃ octahedron, angles 74 to 99°]", "Hf2 and Hf3": "3 C at 2.34 Å, 3 Te at 2.94 Å and 9 Hf (3 at 3.07 and 6 at 3.53 Å) [HfC₃Te₃ octahedron, angles 74 to 98°]", "Zr": "3 C at 2.37 Å, 3 Te at 2.97 Å, 3 Hf at 3.09 Å and 6 Zr at 3.53 Å [ZrC₃Te₃ octahedron, angles 73 to 96°]", "C1": "6 Hf at 2.34 Å", "C2": "3 Hf at 2.32 Å and 3 Zr at 2.37 Å", "Te1": "3 Hf at 2.94 Å and 3 Zr at 2.97 Å", "Te2": "6 Hf (3 at 2.94 and 3 at 2.95 Å)"}, "lowest_mixture_of_other_formulas": [{"formula": "Hf6C5", "space_group": "C2/m", "share_of_atoms": 0.55, "formation_energy_eV_per_atom": -1.04, "structure_is_from": "Alexandria"}, {"formula": "ZrTe", "space_group": "P-6m2", "share_of_atoms": 0.25, "formation_energy_eV_per_atom": -1.039, "structure_is_from": "the Materials Project"}, {"formula": "HfTe2", "space_group": "P-3m1", "share_of_atoms": 0.169, "formation_energy_eV_per_atom": -0.994, "structure_is_from": "the Materials Project"}, {"formula": "Hf3Te2", "space_group": "I4/mmm", "share_of_atoms": 0.031, "formation_energy_eV_per_atom": -0.698, "structure_is_from": "the Materials Project"}], "energy_above_that_mixture_meV_per_atom": 52}, "notes_on_the_results": {"notes": ["Through its 3 C and 3 Te, Hf1 shares a face with 1 Hf, edges with 6 Hf and 3 Zr, and corners with 6 Hf (Hf–Te–Hf 140°) and 3 Zr. Through its 3 C and 3 Te, Hf2 shares a face with 1 Hf, edges with 9 Hf, and corners with 9 Hf (Hf–C/Te–Hf 140 to 180°). Through its 3 C and 3 Te, Hf3 shares a face with 1 Zr, edges with 9 Hf, and corners with 3 Hf (Hf–C–Hf 180°) and 6 Zr. Through its 3 C and 3 Te, Zr shares a face with 1 Hf, edges with 3 Hf and 6 Zr, and corners with 9 Hf.", "The formation energy is relative to hcp Hf, ω-Zr (lower in r²SCAN than its usual form), graphite and trigonal Te.", "No lower state came from starting with parallel spins.", "Its electrons could fill whole bands, but these overlap the next by at least 0.96 eV."]}, "run_times": {"relaxation_and_ground_state": ["The learned potential PET-MAD, first guess at the structure, which DFT may not use (8 atoms): 11 s on 4 vCPUs (Intel Xeon).", "r²SCAN single point, 5 runs (8 atoms): from 12 s (98 k-points, spin-polarised) to 30 s (784 k-points) on 4 vCPUs, summing to 1.8 min.", "r²SCAN relaxation (8 atoms, 324 k-points, 6 steps): 10 s on 16 vCPUs (AMD EPYC).", "r²SCAN single point with band energies (8 atoms, 363 k-points, bands at 211 k-points): 19 s on 16 vCPUs (AMD EPYC).", "r²SCAN single point with density of states (8 atoms, 192 k-points, 1,536-point k-mesh for the density of states): 35 s on 4 vCPUs (Intel Xeon).", "r²SCAN+SOC single point with density of states (8 atoms, 192 k-points, 1,536-point k-mesh for the density of states): 30 s on 16 vCPUs (AMD EPYC).", "Together these used 26 vCPU-minutes."]}}